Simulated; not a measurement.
{"formula": "Fr6I5Br", "space_group": "C2/m", "property": "electric field gradients and quadrupole couplings", "method": {"name": "r²SCAN+rVV10", "program": "dft", "known_error": "In our tests on 74 crystals, 83 quadrupole couplings of various elements lay typically 10% from the measured ones, and within 25% four times in five, though small ones can be far off."}, "notes": ["The gradients are for atoms at rest. Vzz is the tensor's principal value of largest size. A coupling is the size of eQVzz/h, for the isotope's tabulated quadrupole moment Q (Stone, IAEA, INDC(NDS)-0833, 2021). A site's number counts its element's sites in the structure's order.", "Spin–orbit coupling is left out, which can move the gradients at and beside I. In our tests it moved some heavy elements' by next to nothing, and Bi's in Bi₂Se₃ by over half.", "We haven't compared a gradient at Fr1 and Fr2 with measurement, so the known error doesn't cover it.", "The remaining notes are on the crystal's structure and ground state.", "Nearly all the compounds of Fr from which the hull is built are copies of like elements' compounds, so a missing competing phase is likelier than usual.", "The gap of a halide in r²SCAN+rVV10 is typically 25 to 35% too narrow, by our tests.", "With spin–orbit coupling a gap in r²SCAN+rVV10 is usually too narrow, so it needn't be nearer the real one than the gap without."], "caution": "Some of these results are doubtful; see the notes after them.", "structure": {"cell": {"a": 9.486, "b": 16.432, "c": 9.483, "beta": 109.53}, "sites": [["Fr", "4i", 0.2613, 0, 0.7469], ["Fr", "8j", 0.2412, 0.339, 0.7422], ["I", "2a", 0, 0, 0], ["I", "4g", 0, 0.3278, 0], ["I", "4h", 0, 0.1651, 0.5], ["Br", "2d", 0, 0.5, 0.5]], "relaxed_in": "r²SCAN+rVV10", "starting_structure": "a guess, made by putting other elements into another crystal's structure, with its cell estimated from like compounds, by learned potentials and a fit to DFT's volumes"}, "values": {"sites": {"Fr1": {"Vzz_1e21_V_per_m2": 1.8, "asymmetry": 0.98}, "Fr2": {"Vzz_1e21_V_per_m2": 1.54, "asymmetry": 0.73}, "I1": {"Vzz_1e21_V_per_m2": -1.64, "asymmetry": 0.69, "isotope": "127I", "quadrupole_coupling_size_MHz": 27.3, "highest_NQR_line_MHz": 7.6}, "I2": {"Vzz_1e21_V_per_m2": -1.01, "asymmetry": 0.06, "isotope": "127I", "quadrupole_coupling_size_MHz": 16.8, "highest_NQR_line_MHz": 5.04}, "I3": {"Vzz_1e21_V_per_m2": -0.92, "asymmetry": 0.01, "isotope": "127I", "quadrupole_coupling_size_MHz": 15.2, "highest_NQR_line_MHz": 4.57}, "Br": {"Vzz_1e21_V_per_m2": 0.36, "asymmetry": 0.14, "Vzz_axis": "at 77° to its shortest bond (to Fr)", "isotope": "79Br", "quadrupole_coupling_size_MHz": 2.68, "highest_NQR_line_MHz": 1.35}}}, "ground_state": {"method": "r²SCAN+rVV10", "program": "dft", "energy_above_hull_meV_per_atom": 60, "magnetic_order": "none"}, "notes_on_the_results": {"notes": ["By Löwdin's projections, Br's p orbital along the axis of Vzz holds 1.93 electrons, and the two across it 1.93 each on average. These counts move charge from anions to cations, so they compare only between sites with like neighbours, and to about 0.03 electron. In our tests an imbalance of under 0.2 electron followed the gradient poorly.", "Where the asymmetry is near 1, Vzz's sign and axis say little."]}, "run_times": {"this_property": ["r²SCAN+rVV10 single point with electric field gradients (12 atoms, 4×4×4 k-mesh): 34 s on 16 vCPUs (Intel Xeon).", "r²SCAN+rVV10 single point (12 atoms, 4×4×4 k-mesh): 42 s on 16 vCPUs (Intel Xeon).", "Together these used 20 vCPU-minutes."]}}